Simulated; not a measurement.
{"formula": "LiInGeO4", "space_group": "Pnma", "property": "Seebeck coefficient against doping and temperature", "of": {"carriers": "holes"}, "method": {"name": "Boltzmann equation at a constant relaxation time, on HSE06's bands with spin–orbit coupling, as our own script fitted them to its levels and r²SCAN's", "program": "The DFT code and BoltzTraP2 26.3.1", "known_error": "In our only tests with gaps over 1 eV in r²SCAN, on three oxides and TiCoSb, whose gaps reach 2.2 eV, it fell short of all 14 measured coefficients, typically by a third. Our checks add no k-points between the lines that a note describes, so a value can occasionally be off by several times what they show, above all where many bands cross near an edge, as in a supercell."}, "notes": ["Each mass is that of one parabolic band with as many holes and the same conductivity or Seebeck coefficient.", "The values without an axis are for grains of all orientations side by side.", "While one sign of carrier conducts, the coefficient depends on how the relaxation time changes with energy, and not on its length. The second set of values has scattering in proportion to the density of states, which in doped crystals missed measurements by more, nearly always falling short, and sometimes had the wrong sign.", "Doping only moves the Fermi level in the static crystal's bands, which is crude at 10²¹ per cm³. Phonon drag and polarons are left out, and whether the crystal can be so doped or so heated isn't calculated.", "The remaining notes are on the crystal's structure and ground state.", "The gap in r²SCAN is typically 20 to 30% too narrow, by our tests."], "caution": "Some of these results are doubtful; see the notes after them.", "structure": {"cell": {"a": 10.738, "b": 6.088, "c": 4.999}, "sites": [["Li", "4a", 0, 0, 0], ["In", "4c", 0.2282, 0.25, 0.4912], ["Ge", "4c", 0.4135, 0.25, 0.9395], ["O", "4c", 0.0599, 0.25, 0.712], ["O", "4c", 0.4064, 0.25, 0.2847], ["O", "8d", 0.166, 0.5317, 0.2721]], "relaxed_in": "r²SCAN", "starting_structure": "a calculated one from the Materials Project"}, "values": {"net_doping_per_cm3": [1e+18, 1e+19, 1e+20, 1e+21], "seebeck_coefficient_microvolt_per_K": {"300 K": [667, 469, 274, 111], "600 K": [773, 574, 377, 192], "900 K": [832, 634, 436, 243]}, "seebeck_coefficient_with_scattering_by_density_of_states_microvolt_per_K": {"300 K": [618, 419, 220, 34], "600 K": [700, 501, 303, 112], "900 K": [760, 562, 364, 170]}, "seebeck_coefficient_by_axis_microvolt_per_K": {"a": {"300 K": [692, 494, 301, 177], "600 K": [859, 661, 464, 281], "900 K": [null, null, null, null]}, "b": {"300 K": [666, 468, 272, 105], "600 K": [763, 564, 367, 180], "900 K": [818, 620, 422, 228]}, "c": {"300 K": [666, 468, 273, 121], "600 K": [780, 582, 385, 200], "900 K": [838, 640, 442, 248]}}, "conductivity_over_relaxation_time_1e18_per_ohm_m_s": {"300 K": [0.013, 0.13, 1.3, 10], "600 K": [0.0081, 0.081, 0.8, 6.9], "900 K": [0.0054, 0.054, 0.53, 4.9]}, "conductivity_over_relaxation_time_by_axis_1e18_per_ohm_m_s": {"a": {"300 K": [0.0019, 0.019, 0.18, 1.7], "600 K": [0.0019, 0.019, 0.19, 1.9], "900 K": [null, null, null, null]}, "b": {"300 K": [0.032, 0.32, 3.1, 24], "600 K": [0.019, 0.19, 1.8, 16], "900 K": [0.012, 0.12, 1.2, 10]}, "c": {"300 K": [0.0059, 0.059, 0.58, 4.6], "600 K": [0.0038, 0.038, 0.37, 3.3], "900 K": [0.0026, 0.026, 0.26, 2.4]}}, "fermi_level_below_the_valence_band_top_eV": {"300 K": [-0.14, -0.08, -0.02, 0.07], "600 K": [-0.35, -0.23, -0.11, 0.02], "900 K": [-0.6, -0.42, -0.24, -0.05]}, "conductivity_mass_in_electron_masses": {"300 K": [2.1, 2.1, 2.2, 2.7], "600 K": [3.5, 3.5, 3.5, 4.1], "900 K": [5.2, 5.2, 5.3, 5.8]}, "seebeck_mass_in_electron_masses": {"300 K": [3.8, 3.8, 3.8, 4.1], "600 K": [4.3, 4.3, 4.4, 4.5], "900 K": [4.6, 4.6, 4.6, 4.6]}, "highest_power_factor_over_relaxation_time_1e10_W_per_m_K2_s": {"300 K": 13, "600 K": 25, "900 K": 29}, "doping_at_that_power_factor_per_cm3": {"300 K": 5e+20, "600 K": 1e+21, "900 K": 1e+21}, "seebeck_coefficient_at_that_power_factor_microvolt_per_K": {"300 K": 151, "600 K": 192, "900 K": 243}, "gap_of_these_bands_eV": 4.26}, "ground_state": {"method": "r²SCAN", "program": "dft", "energy_above_hull_meV_per_atom": 0, "magnetic_order": "none"}, "notes_on_the_results": {"notes": ["The bands are r²SCAN's, corrected by a fit to HSE06's own levels at 38 k-points. Near the edges the fit misses a point that is left out of it by about 6 meV, on average.", "The bands have a gap of 4.26 eV, against a gap of 3.17 eV in r²SCAN with spin–orbit coupling.", "Within 0.3 eV of their top, the valence bands have maxima at Γ (one valley), at the zone-boundary point k = (0.5, 0, 0) (one valley, 0.01 eV lower), at the zone-boundary point k = (0, 0.5, 0.5) (one valley, 0.06 eV lower), at the zone-boundary point k = (0, 0.5, 0.5) (one valley, 0.09 eV lower) and further off at other points. Here k is in the reciprocal axes of the conventional cell. Valleys with a barrier of under 15 meV between them count as one. Where two bands cross, the interpolation can make the crossing look like a valley.", "The sums count the calculated bands' states within 1.2 eV of the band edges, with BoltzTraP2's limit on the Fermi function's argument (fd._FD_XMAX) set to 60. For the second set, our script finds the mean squared velocity at each energy in bins of 0.005 meV, on up to eight randomly shifted k-meshes.", "BoltzTraP2 interpolated the bands from 261 k-points that symmetry leaves distinct, and misses further points near the edges by about 1 meV. The crystal's lattice planes lie up to 10.7 Å apart, so each k-point near a band edge was put on a line of 12 across the zone, at right angles to those planes. As a check, the sums were repeated with lines of half as many, and with a Fourier series that is smoother from one line to the next, each time with other random shifts. That changes the given tables of Seebeck coefficients and conductivities by 4% or less, with a coefficient's size taken as at least 86 μV/K and at most 500. Any that it changes by over 5%, or doesn't give, is null, as is an axis's coefficient wherever its conductivity is. So is any mass or power factor that rests on one, or itself changes by over 10%, or whose best doping isn't settled.", "The highest power factor is sought among the dopings of 10¹⁷ to 10²¹ per cm³ that give the coefficient the carriers' own sign, and leave the Fermi level within 0.5 eV of the gap. At 600 and 900 K it is still rising at one of those limits."]}, "run_times": {"this_property": ["r²SCAN+SOC single point with band energies, 5 runs (28 atoms, 36 k-points): from 18 s (bands at 5 k-points) to 56 s (bands at 30 k-points) on 16 vCPUs (Intel Xeon), summing to 3.0 min.", "Gaussian-process model of a hybrid's correction to the bands, 3 runs: 1 to 2 s each on 4 vCPUs, summing to 4 s.", "HSE06+SOC single point with band energies, 5 runs (28 atoms, 18 k-points, bands at 6 k-points, light settings): 2.2 to 3.5 min each on 32 vCPUs (Intel Xeon), summing to 13 min.", "r²SCAN+SOC single point with band energies, 3 runs (28 atoms, 36 k-points): from 86 s to 3.8 min (both of those: bands at 55 k-points) on 16 vCPUs (Intel Xeon), summing to 7.7 min.", "BoltzTraP2, band interpolation and Boltzmann transport, 3 runs (28 atoms, 20 bands): from 27 s to 28 s (both of those: 261 irreducible k-points) on 4 vCPUs (AMD EPYC), summing to 82 s.", "BoltzTraP2, band interpolation and search for valleys (28 atoms, 20 bands, 103 irreducible k-points): 4 s on 4 vCPUs (AMD EPYC).", "Together these used 10 vCPU-hours."]}}